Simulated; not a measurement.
{"formula": "ZnGa2Se2S2", "space_group": "P1", "property": "second-order optical susceptibility", "method": {"name": "r²SCAN perturbation theory to third order, for the electrons at low frequency with the ions held", "program": "The DFT code, with our own scripts for the figures over directions", "known_error": "In our tests on 17 crystals with gaps over 1.5 eV in r²SCAN, a main entry was typically 15% from the one measured with infrared light and at worst 3 times it, in NaNO₂, and small entries were far rougher."}, "notes": ["The response has local fields but no excitons, and keeps r²SCAN's own gap, which is about 2.4 eV on its k-mesh, though a mesh can miss the band edges.", "d is half of χ⁽²⁾, in Voigt's notation with x along a, y along b and z normal to both. Symmetry, and Kleinman's at low frequency, gives the entries that aren't listed, and all change sign in the inverted crystal.", "A powder's d is Kurtz and Perry's root mean square over orientations, which ignores phase matching. The largest d is a size, without its sign.", "The remaining notes are on the crystal's structure and ground state.", "The gap in r²SCAN is typically 20 to 30% too narrow, by our tests."], "values": {"powder_d_pm_per_V": 21.0, "largest_d_with_pump_and_harmonic_polarised_alike_pm_per_V": 31.5, "light_polarised_for_that_d": "at θ = 53° from z and φ = −50° from x", "d_pm_per_V": {"d14": -24.4, "d23": -4.13, "d32": 2.41, "d22": -2.35, "d11": -1.84, "d33": 1.24, "d13": -1.21, "d31": -1.12, "d16": 1.01, "d12": 0.96}, "refractive_indices_for_light_polarised": {"at θ = 80° from z and φ = −177° from x": 2.45, "at θ = 77° from z and φ = 91° from x": 2.466, "at θ = 17° from z and φ = −50° from x": 2.499}, "miller_ratio_pm_per_V": 0.157}, "structure": {"cell": {"a": 5.427, "b": 5.458, "c": 6.532, "alpha": 113.81, "beta": 114.32, "gamma": 90.05}, "sites": [["Zn", "1a", 0, 0, 0], ["Ga", "1a", 0.2604, 0.7597, 0.4988], ["Ga", "1a", 0.4989, 0.518, 0.9976], ["Se", "1a", 0.1065, 0.1421, 0.7287], ["Se", "1a", 0.8692, 0.3859, 0.269], ["S", "1a", 0.3841, 0.8827, 0.2522], ["S", "1a", 0.6221, 0.63, 0.745]], "relaxed_in": "r²SCAN", "starting_structure": "a calculated one from the Open Quantum Materials Database"}, "ground_state": {"method": "r²SCAN", "program": "dft", "energy_above_hull_meV_per_atom": 5, "magnetic_order": "none"}, "notes_on_the_results": {"notes": ["Miller's ratio is the powder's d over the cube of the mean linear susceptibility. The run bounds its own numerical error at 0.04 pm/V in an entry of d."]}, "run_times": {"this_property": ["r²SCAN DFPT Raman tensors and χ⁽²⁾ with their ground state (7 atoms, 100 k-points, 294-point k-mesh for the density and further k-points of its own for the field's response): 6.2 min on 16 vCPUs (Intel Xeon)."]}}